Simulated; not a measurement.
{"defect": "interstitial O", "place": "3.2 Å into the amorphous Hf₀.₅Zr₀.₅O₂ from interface 3, the second interface of SiO₂ with Hf₀.₅Zr₀.₅O₂", "stack": "Hf₀.₅Zr₀.₅O₂/SiO₂ on Si(001)", "series": ["interstitial O in a stack of Hf₀.₅Zr₀.₅O₂/SiO₂ on Si(001), by its depth at interface 3, the second interface of SiO₂ with Hf₀.₅Zr₀.₅O₂"], "model": "The clean cell has 289 atoms and is 10.9 × 10.9 Å in the plane. It repeats 16 Å of Si, 6 Å of amorphous SiO₂, 10 Å of amorphous Hf₀.₅Zr₀.₅O₂ and 6 Å of amorphous SiO₂, with no vacuum. The cell is a periodic stack of 16 Å of Si(001), at its own r²SCAN lattice in the plane, and 10 Å of amorphous Hf₀.₅Zr₀.₅O₂, of about 7.5 g/cm³, with 6 Å of amorphous SiO₂ between them on each side. The channel's two faces have 24 Si–O and 4 Si–H bonds, and 2 Si–Si between their own atoms. The film has just enough oxygen to close every shell. The learned potentials NEP89 and PET-MAD melted the film and cooled it over about 160 ps, with restraints that kept the faces' chosen bonds, the layers and a small dipole, and kept it from crystallising. It was chosen from several such quenches for a clean gap and a weak field in the channel, in r²SCAN, as HfO₂/SiO₂ on Si(001), whose elements were then changed. r²SCAN made and undid 12 defects in it, to let it settle, and relaxed its atoms and its period. A real interface has many local structures, and this is only one model.", "method": "Plane-wave PAW DFT in our DFT code, with waves that fade out about a cutoff of 510 eV and end at 561, the one k-point (¼, ¼, ¼) and 0.01 eV of Gaussian smearing. The meta-GGA r²SCAN and the screened hybrid HSE06 each relaxed all the atoms, at a fixed lattice. The learned potential PET-MAD, which knows no charge, relaxed 76 starts near this site and proposed 22 forms. Rough neutral single points, and then the relaxed states' orbitals, suggested which charges could be stable with the Fermi level between about -1.6 and 2.1 eV on HSE06's scale below. No charge past ±4 was tried, nor past ±2 in a cell that differs from the clean one only by an O atom or an added H. r²SCAN relaxed the likeliest forms, and some that were built by rule, with the charge 0, −1 or −2. In each charge that it held, it also relaxed any new form among the lowest two that another learned potential found from those forms and 32 or more distortions. That search had two rounds, whose starts and forms are counted together, repeats included. The second had more and other distortions, and handed up to twice as many forms to r²SCAN. HSE06 relaxed the lowest of them and further starts, with the charge −1 or −2. Each charge's lowest state was then solved again, in every functional, with a free spin and a search for lower electronic states. A charge counts only if it stays at the defect. Its periodic images are removed by this study's own solution of Komsa and Pasquarello's model, with a Gaussian charge and a fitted dipole between layers of calculated permittivity, lined up at the far atoms. As a check, HSE06 relaxed each state again in a cell of twice the area, without that search. A layer's band edges are calculated apart, in the same functional on a k-mesh, and lined up by the potential at its inner atoms. They are the bulk material's, and lack a thin layer's confinement, though a monolayer's are those of the lone sheet. A crystal's have r²SCAN's shift from spin–orbit coupling, which nothing else has, and a glass's lie in the tails of its bands. No energy has vibrations or temperature.", "known_errors": "Against 10 measured levels of dangling bonds at Si and SiC under SiO₂, HSE06 was 0.58 eV off on average (28% of the gap). That failed our check, as it did no better between like cases than predicting no change. On Si its +1/0 levels were on average 0.31 eV too low (28%), and its 0/−1 levels 0.13 eV too high (12%). On SiC those of a C adatom over a second-layer C, which may not be the measured centre, were 2.01 eV too high (62%). Against 46 measured levels of main-group defects in bulk crystals, placed in the middle of such stacks' channels, HSE06 gave a value for 43, and was 0.13 eV off on average (7% of the gap). That missed our marks, but beat predicting no change between like cases. Against 24 measured levels of transition metals placed likewise, HSE06 was 0.18 eV off on average (13% of the gap). That passed our check. Against 9 measured levels in insulators, which are less surely assigned, HSE06 gave a value for 7, and was 0.54 eV off on average (8% of the insulator's calculated gap), mostly too low. That missed our marks, but beat predicting no change between like cases. Against 36 measured valence offsets at insulators, HSE06 was 0.73 eV off on average (36% of their size), mostly too low. That missed our marks, but beat predicting no change between like cases. HSE06's isotropic hyperfine couplings were a median of 22% from 9 measured ones. That missed our marks, but beat predicting no change between like cases. This stack's HSE06 barrier for holes from Si into amorphous SiO₂, as a mean over its interfaces, is 0.60 eV (13%) under the median of 4 laboratories' measurements. This stack's HSE06 barrier for electrons from the valence edge of Si into amorphous SiO₂, as a mean over its interfaces, is 0.63 eV (15%) under the median of 2 laboratories' measurements. A 4×4 k-mesh moved r²SCAN's formation energies of seven defects by up to 0.03 eV (about 1%) in a stack on Si that is 12 Å wide, and a Si vacancy's by 0.18 eV (about 5%) in one of 11 Å. The search for forms had one round unless the method says two, and it can miss a lower one, above all in a glass. After one round, a harder search put some charge over 0.1 eV lower in r²SCAN in 18 of 70 random defects, by 0.55 eV on average (19% of those formation energies) and up to 1.3. After two, a third round did so in 8 of 50 others, by 0.47 eV on average (23% of those formation energies) and up to 1.0. A state with fewer than two unpaired electrons had our DFT code's light search for lower electronic states, and its standard one lowered none of 180 such states. In 139 defects, VASP's r²SCAN levels on the same structures differed by 0.02 eV on average (0.8% of the first layer's HSE06 gap).", "notes": ["A cell of twice the area moves HSE06's energy of charge −2 by -0.71 eV, so the values aren't converged to better than that.", "In a cell of twice the area, charge −2 relaxed to other bonds, which is part of its change there.", "None of the other charges that were tried gave HSE06 a deep level in that range. This cell can't show a shallow level.", "The defect may have further levels in its own layer's wider gap, since a charge whose orbital lies in the bands of Si can't be kept on it here."], "conventions": "Edges, levels and orbitals count from each functional's own valence edge of Si, where that layer comes nearest to the defect. A formation energy has the Fermi level there, and exchanges atoms with O₂ molecules. Atoms keep their numbers in the clean stack. The near atoms' places count from the defect's centre, with z across the layers. Each is at its periodic image nearest that, so a bond may cross the cell's edge. An IAO charge is an atom's charge in our DFT code's intrinsic atomic orbitals.", "band_edges_eV": {"HSE06": {"Si": {"valence": 0.0, "conduction": 1.13}, "amorphous Hf₀.₅Zr₀.₅O₂": {"valence": -3.24, "conduction": 2.07}, "amorphous SiO₂": {"valence": -3.86, "conduction": 3.61}}, "HISS": {"Si": {"valence": 0.0, "conduction": 1.41}, "amorphous Hf₀.₅Zr₀.₅O₂": {"valence": -3.66, "conduction": 2.45}, "amorphous SiO₂": {"valence": -4.38, "conduction": 4.16}}, "TASK": {"Si": {"valence": 0.0, "conduction": 1.0}, "amorphous Hf₀.₅Zr₀.₅O₂": {"valence": -2.99, "conduction": 2.0}, "amorphous SiO₂": {"valence": -3.63, "conduction": 4.87}}, "r²SCAN": {"Si": {"valence": 0.0, "conduction": 0.76}, "amorphous Hf₀.₅Zr₀.₅O₂": {"valence": -2.75, "conduction": 1.47}, "amorphous SiO₂": {"valence": -3.28, "conduction": 3.09}}, "G₀W₀ from HSE06, in the bulk crystal, on HSE06's scale, with no like correction to the defect's levels": {"known_error": "G₀W₀'s edges aren't shown to be better than the hybrids'. It has no vertex terms or vibrations, its gap of Si is 1.41 eV, or 26% over the 1.12 measured at room temperature, and a start from r²SCAN made seven crystals' gaps 6 to 15% narrower.", "Si": {"valence": -0.55, "conduction": 0.86}}}, "lowest held charges as the Fermi level rises through the gap of Si": {"HSE06": ["−2"], "HISS": ["−2"], "TASK": ["−2"], "r²SCAN": ["−2"]}, "charge_states": [{"charge": "−2", "formation_energy_eV": {"HSE06": -2.58, "HISS": -2.43, "r²SCAN": -3.48}, "in_HSE06": {"net_spin_moment_mu_B": 0, "atoms": [{"atom": "O290", "bonds_angstrom": {"Zr136": 2.028, "Zr287": 2.18, "Hf204": 2.29}, "bond_angles_degrees": [102.0, 107.5, 150.4], "iao_charge": -0.82}, {"atom": "Zr136", "bonds_angstrom": {"O226": 2.014, "O290": 2.028, "O288": 2.104, "O238": 2.112, "O167": 2.147, "O124": 2.159}, "iao_charge": 1.59, "iao_charge_in_the_clean_stack": 1.62}, {"atom": "O165", "bonds_angstrom": {"Zr148": 2.005, "Zr168": 2.21, "Zr274": 2.248}, "bond_angles_degrees": [109.4, 110.4, 117.0], "iao_charge": -0.81, "iao_charge_in_the_clean_stack": -0.82}, {"atom": "Hf150", "bonds_angstrom": {"O247": 2.017, "O246": 2.084, "O218": 2.086, "O248": 2.136, "O124": 2.235, "O261": 2.247}, "iao_charge": 1.62, "iao_charge_in_the_clean_stack": 1.61}, {"atom": "O178", "bonds_angstrom": {"Si222": 1.589, "Zr250": 2.093}, "bond_angles_degrees": [110.9], "iao_charge": -0.89, "iao_charge_in_the_clean_stack": -0.9}, {"atom": "Hf253", "bonds_angstrom": {"O197": 1.989, "O179": 2.059, "O195": 2.072, "O231": 2.096, "O121": 2.14, "O244": 2.414}, "iao_charge": 1.58, "iao_charge_in_the_clean_stack": 1.56}, {"atom": "O259", "bonds_angstrom": {"Si189": 1.611, "Zr260": 1.951}, "bond_angles_degrees": [171.2], "iao_charge": -0.85, "iao_charge_in_the_clean_stack": -0.86}], "new_bonds_angstrom": {"O124–Hf150": 2.24, "Hf126–O207": 2.57, "Zr136–O290": 2.03, "O165–Zr274": 2.25, "Hf204–O290": 2.29, "O244–Hf253": 2.41, "O261–Hf268": 2.26, "Zr287–O290": 2.18}, "broken_bonds_angstrom": {"Zr136–O165": 3.32, "Hf150–O178": 2.91, "Hf253–O259": 3.32}, "largest_move_of_a_host_atom_angstrom": {"within 5 Å": 0.69, "beyond": 0.71}, "included_correction_for_periodic_images_eV": -0.68, "near_atoms_angstrom": {"O290": [0.0, 0.0, 0.0], "Zr136": [-0.01, -1.98, -0.45], "Zr287": [-2.07, 0.69, -0.03], "Hf204": [2.23, 0.4, 0.36], "O227": [-0.66, 2.44, -0.13], "O124": [-1.88, -1.24, -1.22], "O219": [1.28, 0.85, 2.15], "O288": [2.05, -1.67, -0.14], "O238": [0.45, -1.66, -2.49], "O226": [-0.31, -2.66, 1.42], "Hf126": [0.26, 2.6, 1.56], "O212": [-1.89, 1.27, -2.09], "O207": [-2.05, 1.54, 1.91], "O128": [0.41, 1.02, -3.05], "O248": [-3.05, -0.77, 1.04], "Hf176": [-1.17, -0.48, -3.09], "O137": [2.06, 2.62, 0.6], "O167": [-0.85, -3.94, -0.65], "O261": [-4.13, 0.29, -1.22], "Hf150": [-3.93, -1.85, -0.57], "Zr168": [3.3, -2.96, -1.2], "O165": [1.9, -4.65, -0.99], "O247": [4.95, -1.71, -0.63], "Zr148": [2.44, 4.75, 0.24], "O218": [-4.34, -1.79, -2.62], "O246": [-3.72, -3.91, -0.86], "Si222": [-3.45, -3.33, 3.07], "O178": [-4.52, -3.27, 1.9], "O197": [-3.41, 2.61, -4.1], "Zr274": [1.38, 5.4, -3.0], "O244": [-4.32, 4.38, -2.2], "O179": [-3.09, -4.65, -3.6], "Zr250": [4.75, -4.53, 2.31], "O231": [-1.81, 4.87, -5.28], "Hf253": [-3.74, 4.53, -4.53], "O121": [-3.63, 3.48, -6.4], "O195": [5.21, 5.1, -5.01], "Zr260": [-4.49, -3.37, -7.28], "Si189": [-3.98, 4.06, -7.88], "O259": [-4.34, -5.28, -7.61]}}, "change of HSE06's formation energy in a cell of twice the area, eV": -0.71}], "to_add_to_HSE06's_formation_energies_eV": {"with O from amorphous SiO₂ that is in equilibrium with the element Si": 4.29}, "charges_tried_and_not_held": {"HSE06": {"−1": "a hole lay in the stack's own filled states, wholly or in part"}, "r²SCAN": {"−1": "a hole lay in the stack's own filled states, wholly or in part"}}, "agreement_of_the_functionals": {"formation_energies_of_one_sign": "1 of 1"}, "run_times": ["r²SCAN relaxation in our DFT code (289 atoms): 153 s on 16 vCPUs (AMD EPYC).", "search of the defect's forms with the learned potential PET-MAD, 2 runs (290 atoms): 602 to 659 s each on 16 vCPUs (AMD EPYC).", "r²SCAN single point with a search for lower states in our DFT code (289 atoms): 189 s on 32 vCPUs (AMD EPYC).", "r²SCAN rough single points on the proposed forms in our DFT code, 3 runs (290 atoms): 186 to 262 s each on 16 vCPUs (Intel Xeon 6975P-C).", "r²SCAN relaxation in our DFT code, 12 runs (289 to 290 atoms): 16 to 34 s each on one H100.", "relaxations with a learned potential, and not DFT, 2 runs (290 atoms): 10 to 19 s each on one shared H100.", "r²SCAN single point with a search for lower states in our DFT code (290 atoms): 19 s on one H100.", "HSE06 relaxation in our DFT code (289 atoms): 484 s on 32 vCPUs (AMD EPYC).", "HSE06 single point with a search for lower states in our DFT code (289 atoms): 1,316 s on 32 vCPUs (AMD EPYC).", "HSE06 relaxation in our DFT code, 3 runs (290 to 579 atoms): 46 to 118 s each on one H100.", "HSE06 single point with a search for lower states in our DFT code (290 atoms): 70 s on one H100.", "HISS single point with a search for lower states in our DFT code (290 atoms): 102 s on one H100.", "HISS single point with a search for lower states in our DFT code (289 atoms): 1,552 s on 32 vCPUs (AMD EPYC).", "TASK single point with a search for lower states in our DFT code (290 atoms): 20 s on one H100.", "TASK single point with a search for lower states in our DFT code (289 atoms): 173 s on 32 vCPUs (AMD EPYC).", "HSE06 relaxation in our DFT code (578 atoms): 70 s on one H200."]}